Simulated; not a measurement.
{"formula": "HfZrBiP", "space_group": "P-3m1", "property": "relaxed structure and formation energy", "method": {"name": "r²SCAN", "program": "our DFT code", "known_error": "On compounds other than oxides and halides in our tests, it missed measured formation enthalpies by 0.06 eV per atom and volumes by 1.6% on average. Its competing phases and elements may have used any of our builds. Put on one zero, their energies agreed within 0.13 meV per atom in nine of ten, but about one magnetic run in fifty ended in another state."}, "notes": ["A learned potential took the relaxation's first steps, and DFT finished it. No distortion of lower symmetry was looked for, except any that an order of spins or orbitals brings, so the crystal may be unstable against one.", "The hull is built from a list of measured and predicted phases of these elements, in the same method. Most of those were relaxed by a learned potential and then loosely by DFT, which in a few left the potential's cell as it was.", "In our tests the cohesive energies of 22 transition metals missed by 0.4 eV per atom on average, and a compound carries its elements' errors in proportion.", "Without spin–orbit coupling, which lowers free atoms of Tl, Pb, Bi and Po, the cohesive energy is too high.", "The states at the Fermi level are averaged over about 0.1 eV.", "A label such as P1 counts that element's sites, in the structure's order."], "values": {"formation_energy_eV_per_atom": -1.018, "energy_above_hull_meV_per_atom": 0, "cohesive_energy_eV_per_atom": 5.45, "band_gap_eV": 0.0, "states_at_fermi_level_per_eV_per_atom": 0.25, "unenhanced_sommerfeld_coefficient_mJ_per_K2_per_mol_of_atoms": 0.58, "density_g_per_cm3": 9.78, "volume_Å3_per_atom": 21.63, "magnetic_order": "none", "formation_energy_with_spin_orbit_eV_per_atom": -1.008, "band_gap_with_spin_orbit_eV": 0.0, "states_at_fermi_level_with_spin_orbit_per_eV_per_atom": 0.23, "dimensions_of_bonding": 3, "is_polar": false, "nearest_neighbours_Å": {"Hf–P": 2.58, "Zr–P": 2.6, "Hf–Bi": 3.01}, "neighbours": {"Hf": "3 P at 2.58 Å, 3 Bi at 3.01 Å and 3 Hf at 3.43 Å", "Zr": "3 P at 2.60 Å, 3 Bi at 3.03 Å and 3 Zr at 3.48 Å", "Bi": "3 Hf at 3.01 Å and 3 Zr at 3.03 Å", "P1": "6 Hf at 2.58 Å [PHf₆ octahedron, angles 83 to 97°]", "P2": "6 Zr at 2.60 Å [PZr₆ octahedron, angles 84 to 96°]"}, "shortest_distances_of_other_pairs_Å": {"Bi–Bi": 3.85}, "lowest_mixture_of_other_formulas": [{"formula": "Hf2BiP", "space_group": "P6_3/mmc", "share_of_atoms": 0.5, "formation_energy_eV_per_atom": -0.914, "structure_is_by_analogy": true}, {"formula": "Zr2BiP", "space_group": "P6_3/mmc", "share_of_atoms": 0.5, "formation_energy_eV_per_atom": -1.121, "structure_is_by_analogy": true}], "energy_above_that_mixture_meV_per_atom": -1}, "structure": {"cell": {"a": 3.852, "c": 13.466}, "sites": [["Hf", "2d", "1/3", "2/3", 0.0969], ["Zr", "2d", "1/3", "2/3", 0.4004], ["Bi", "2d", "1/3", "2/3", 0.7528], ["P", "1a", 0, 0, 0], ["P", "1b", 0, 0, 0.5]], "relaxed_in": "r²SCAN", "before_relaxation": {"source": "a calculated one from the Open Quantum Materials Database", "space_group": "P-3m1", "cell": {"a": 3.851, "c": 13.574}, "sites": [["Hf", "2d", "1/3", "2/3", 0.0965], ["Zr", "2d", "1/3", "2/3", 0.401], ["Bi", "2d", "1/3", "2/3", 0.7524], ["P", "1a", 0, 0, 0], ["P", "1b", 0, 0, 0.5]]}}, "notes_on_the_results": {"notes": ["The values with spin–orbit coupling rest on a further run, with no atom moved. All the others leave it out. In our tests on six compounds, our DFT code and VASP differed by 0.01 eV per atom on average in the coupling's effect on the formation energy. The coupling's change in the states at the Fermi level is only rough, above all near a band's edge, since its tetrahedra aren't corrected for the bands' curvature.", "Through its 3 P, Hf shares edges with 3 Hf, and corners with 9 Hf (Hf–P–Hf 97 to 180°). Through its 3 P, Zr shares edges with 3 Zr, and corners with 9 Zr (Zr–P–Zr 96 to 180°). That count leaves out Bi.", "The formation energy is relative to hcp Hf, ω-Zr (lower in r²SCAN than its usual form), rhombohedral Bi and black P (measured enthalpies usually start from red P or else from white P, which lies higher).", "Another structure of this formula, one from OQMD in space group P6_3mc, lies 3 meV per atom below the crystal, which counts as a tie, and has nearly the same volume.", "No lower state came from starting with parallel spins.", "Its electrons could fill whole bands, but these overlap the next by at least 0.78 eV."]}, "run_times": {"relaxation_and_ground_state": ["The learned potential PET-MAD, first guess at the structure, which DFT may not use (8 atoms): 13 s on 4 vCPUs (AMD EPYC).", "Our DFT code, r²SCAN single point, 5 runs (8 atoms): from 5 s (225 k-points, light settings) to 13 s (225 k-points, spin-polarised, light settings) on 4 vCPUs (AMD EPYC), summing to 44 s.", "Our DFT code, r²SCAN relaxation (8 atoms, 225 k-points, 5 steps): 14 s on 4 vCPUs (AMD EPYC).", "Our DFT code, r²SCAN single point with band energies, 2 runs (8 atoms, 300 k-points): 10 s (bands at 178 k-points) and 21 s (bands at 524 k-points) on 16 vCPUs (AMD EPYC).", "Our DFT code, r²SCAN single point with band energies, 2 runs (8 atoms, 300 k-points, bands at 21 k-points): 9 to 13 s each on 4 vCPUs.", "Our DFT code, r²SCAN single point with density of states (8 atoms, 144 k-points, 1,152-point k-mesh for the density of states): 16 s on 4 vCPUs (AMD EPYC).", "Our DFT code, r²SCAN+SOC single point with density of states (8 atoms, 144 k-points, 1,152-point k-mesh for the density of states): 18 s on 16 vCPUs (AMD EPYC).", "Together these used 20 vCPU-minutes."]}}